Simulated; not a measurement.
{"formula": "SrRh2P2", "space_group": "I4/mmm", "property": "electron–phonon coupling and superconductivity", "method": {"name": "Harmonic phonons and their coupling to the electrons by linear response in r²SCAN, without spin–orbit coupling, and then the isotropic Eliashberg equations, with an assumed μ* of 0.13, the conventional value (arXiv:cond-mat/9604124), which we take at the phonons' root mean square energy", "program": "dft", "known_error": "In our tests on 39 superconductors it gave 0.3 to 5.5 times the measured transition temperature, and typically 1.3 times, on 20 its λ was typically 1.5 times the value inferred from experiment, and a few metals that hardly superconduct, or don't, got transitions of up to 12 K."}, "notes": ["The mesh of phonons stands for a supercell 11 Å wide. The electrons' smearing of 0.4 eV, with which the phonons were calculated, can hide a weak charge-density wave. For the sums over the Fermi surface, the phonons and their coupling were interpolated onto a much denser mesh.", "Our own script gets the gap at 0 K, which is Δ and not 2Δ, from the isotropic transition by Mitrović's fit, the coherence length from that gap, and the penetration depth from λ and the plasma energy, as means over directions for a crystal without defects.", "The remaining notes are on the crystal's structure and ground state.", "A real form can lie above another if it is made at high pressure or temperature. DFT can also misrank two forms, as r²SCAN puts rutile above anatase, and hcp Co above bcc."], "caution": "Some of these results are doubtful; see the notes after them.", "values": {"electron_phonon_coupling_lambda": 0.59, "lambda_by_the_element_that_moves": {"Sr": 0.08, "Rh": 0.32, "P": 0.19}, "three_lowest_branches_share_of_lambda_percent": 41, "most_strongly_coupled_share_of_the_zone_that_gives_half_of_lambda_percent": 44, "superconducting_temperature_K": 2.3, "superconducting_temperature_at_other_mu_star_K": {"0.10": 3.5, "0.16": 1.4}, "superconducting_temperature_anisotropic_K": 2.8, "superconducting_temperature_by_mcmillans_formula_K": 2.7, "superconducting_temperature_by_allen_and_dynes_formula_K": 2.8, "superconducting_gap_meV": 0.35, "gap_spread_percent": 71, "london_penetration_depth_nm": 57, "coherence_length_nm": 180, "sommerfeld_coefficient_with_phonon_enhancement_mJ_per_K2_per_mol_of_formula_units": 10, "states_of_both_spins_at_fermi_level_per_eV_per_atom": 0.56, "plasma_energy_eV": 4.3, "root_mean_square_fermi_speed_1e6_m_per_s": 0.49, "coupling_weighted_logarithmic_mean_phonon_energy_meV": 16, "coupling_weighted_root_mean_square_phonon_energy_meV": 22, "lambda_times_mean_square_phonon_energy_meV2": 290, "phonon_energy_below_which_half_of_lambda_lies_meV": 16, "highest_phonon_energy_meV": 46}, "structure": {"cell": {"a": 3.927, "c": 11.966}, "sites": [["Sr", "2a", 0, 0, 0], ["Rh", "4d", 0, 0.5, 0.25], ["P", "4e", 0, 0, 0.3574]], "relaxed_in": "r²SCAN", "starting_structure": "a calculated one from the Materials Project"}, "ground_state": {"method": "r²SCAN", "program": "dft", "energy_above_hull_meV_per_atom": 50, "magnetic_order": "none"}, "notes_on_the_results": {"notes": ["The anisotropic transition temperature is from equations that let the gap vary over the Fermi surface, and follow the density of states away from the Fermi level. At a quarter of that temperature, the middle 90% of the states at the Fermi level have gaps of 0.24 to 0.52 meV, a spread of 71% of their mean.", "With an eighth of the points on the mesh for the Fermi surface, λ comes out within 1%, and the transition within 0.1 K. The full mesh's density of states is within 3% of the converged one. The phonons' own mesh wasn't refined. At q = (0.5, 0, 0.5) in the reciprocal axes of the cell that is given, where a distortion would double the primitive cell, the phonons are merely interpolated, so an instability there could be missed.", "The remaining notes are on the crystal's structure and ground state.", "The crystal lies 50 meV per atom above another structure of this formula, one built by analogy with a form of SrIr₂P₂, in space group P3_221."]}, "run_times": {"this_property": ["r²SCAN single point, 2 runs (5 atoms): 4 s (100 k-points) and 8 s (972 k-points) on 4 vCPUs (AMD EPYC).", "r²SCAN relaxation (5 atoms, 400 k-points, 4 steps): 10 s on 4 vCPUs (AMD EPYC).", "r²SCAN DFPT electron–phonon coupling with its ground state, Boltzmann resistivity and Eliashberg equations (5 atoms, 432 k-points, 16-point q-mesh, 8,192-point fine k- and q-mesh): 45 min on 16 vCPUs (AMD EPYC).", "Together these used 12 vCPU-hours."]}}